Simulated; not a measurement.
{"formula": "Pt2CuZn", "space_group": "I4/mmm", "property": "relaxed structure and formation energy", "method": {"name": "r²SCAN", "program": "our DFT code", "known_error": "On alloys and other crystals with few anions or none in our tests, it missed measured formation enthalpies by 0.05 eV per atom and volumes by 1.5% on average. Its competing phases and elements may have used any of our builds. Put on one zero, their energies agreed within 0.13 meV per atom in nine of ten, but about one magnetic run in fifty ended in another state."}, "notes": ["A learned potential took the relaxation's first steps, and DFT finished it. No distortion of lower symmetry was looked for, except any that an order of spins or orbitals brings, so the crystal may be unstable against one.", "The values with spin–orbit coupling rest on a further run, with no atom moved. All the others leave it out. In our tests on six compounds, our DFT code and VASP differed by 0.01 eV per atom on average in the coupling's effect on the formation energy.", "The hull is built from a list of measured and predicted phases of these elements, in the same method. Most of those were relaxed by a learned potential and then loosely by DFT, which in a few left the potential's cell as it was.", "In our tests the cohesive energies of 22 transition metals missed by 0.4 eV per atom on average, and a compound carries its elements' errors in proportion.", "The states at the Fermi level are averaged over about 0.1 eV.", "The formation energy is relative to fcc Pt, fcc Cu and hcp Zn."], "structure": {"cell": {"a": 3.978, "c": 6.972}, "sites": [["Pt", "4d", 0, 0.5, 0.25], ["Cu", "2a", 0, 0, 0], ["Zn", "2b", 0, 0, 0.5]], "relaxed_in": "r²SCAN", "before_relaxation": {"source": "a calculated one from the Alexandria database", "space_group": "I4/mmm", "cell": {"a": 4.016, "c": 7.075}, "sites": [["Pt", "4d", 0, 0.5, 0.25], ["Cu", "2a", 0, 0, 0], ["Zn", "2b", 0, 0, 0.5]]}}, "values": {"formation_energy_eV_per_atom": -0.42, "energy_above_hull_meV_per_atom": 0, "cohesive_energy_eV_per_atom": 4.6, "band_gap_eV": 0.0, "states_at_fermi_level_per_eV_per_atom": 0.33, "unenhanced_sommerfeld_coefficient_mJ_per_K2_per_mol_of_atoms": 0.77, "density_g_per_cm3": 15.63, "volume_Å3_per_atom": 13.79, "magnetic_order": "none", "formation_energy_with_spin_orbit_eV_per_atom": -0.394, "band_gap_with_spin_orbit_eV": 0.0, "states_at_fermi_level_with_spin_orbit_per_eV_per_atom": 0.35, "dimensions_of_bonding": 3, "is_polar": false, "nearest_neighbours_Å": {"Pt–Cu": 2.64, "Pt–Zn": 2.64}, "neighbours": {"Pt": "4 Cu at 2.64 Å, 4 Zn at 2.64 Å and 4 Pt at 2.81 Å [cuboctahedron]", "Cu": "8 Pt at 2.64 Å and 4 Zn at 2.81 Å [cuboctahedron]", "Zn": "8 Pt at 2.64 Å and 4 Cu at 2.81 Å [cuboctahedron]"}, "shortest_distances_of_other_pairs_Å": {"Cu–Cu": 3.98, "Zn–Zn": 3.98}, "lowest_mixture_of_other_formulas": [{"formula": "Pt4CuZn3", "space_group": "I4/mmm", "share_of_atoms": 0.667, "formation_energy_eV_per_atom": -0.532, "structure_is_from": "Alexandria"}, {"formula": "PtCu", "space_group": "R-3m", "share_of_atoms": 0.333, "formation_energy_eV_per_atom": -0.184, "structure_is_from": "the Materials Project"}], "energy_above_that_mixture_meV_per_atom": -4}, "notes_on_the_results": {"notes": ["Another structure of this formula, one from the Materials Project in space group Fm-3m, lies 5 meV per atom above the crystal, which counts as a tie, and has nearly the same volume.", "No lower state came from starting with parallel spins."]}, "run_times": {"relaxation_and_ground_state": ["The learned potential PET-MAD, first guess at the structure, which DFT may not use (4 atoms): 9 s on 4 vCPUs (Intel Xeon).", "Our DFT code, r²SCAN single point, 4 runs (4 atoms): from 5 s (600 k-points, light settings) to 6 s (600 k-points, spin-polarised, light settings) on 4 vCPUs (AMD EPYC), summing to 23 s.", "Our DFT code, r²SCAN relaxation (4 atoms, 9×9×9 k-mesh, 6 steps): 8 s on 4 vCPUs (AMD EPYC).", "Our DFT code, r²SCAN relaxation (4 atoms, 3,888 k-points, 6 steps): 14 s on 16 vCPUs (AMD EPYC).", "Our DFT code, r²SCAN single point with band energies (4 atoms, 800 k-points, bands at 336 k-points): 10 s on 4 vCPUs (AMD EPYC).", "Our DFT code, r²SCAN single point with density of states (4 atoms, 15×15×15 k-mesh): 16 s on 4 vCPUs (AMD EPYC).", "Our DFT code, r²SCAN+SOC single point with density of states (4 atoms, 15×15×15 k-mesh): 17 s on 16 vCPUs (AMD EPYC).", "Together these used 13 vCPU-minutes."]}}